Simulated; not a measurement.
{"formula": "Gd3NbO7", "space_group": "C222_1", "property": "phonon spectrum", "method": {"name": "harmonic phonons by finite displacements in r²SCAN", "program": "The DFT code for the forces and phonopy 4.13 for the dynamical matrices, with our own scripts for the force constants, their interpolation and the sums", "known_error": "In our tests of r²SCAN on magnetic insulators, mostly with a U, the highest optical frequency at Γ, without any longitudinal shift, was typically 1% from the measured one and at worst 35% (17 crystals), and the entropy, which lacks the spins' part, up to 22% too low (4). Those tests had phonopy's usual interpolation, and not this one, which hasn't been tested against measurement. It's least sure for the softest sound waves, which it can make too stiff or too soft, and so for the displacements, above all in layers, chains or molecules."}, "notes": ["The force constants are from frozen waves at 6 distinct wavevectors, on a superlattice that is at least 13 Å across.", "The LO–TO splitting is from Born charges and ε∞ found by perturbation theory with PBEsol, on the crystal as relaxed in PBEsol, so the longitudinal modes and the highest frequency are less sure than the rest.", "The optical frequencies at Γ are without the shift of the longitudinal modes.", "The sums over the modes are given whether or not the crystal survives to each temperature, and leave out anharmonicity, thermal expansion and the spins' part.", "An instability between the calculated wavevectors could be missed, as could a weak one to a uniform strain.", "The Debye temperature is that of a Debye spectrum with the same mean frequency, and can lie far from the usual one, which rests on the sound waves.", "Wavevectors q are in the reciprocal axes of the conventional cell. After ≡ comes the shortest equivalent one.", "The remaining notes are on the crystal's structure and ground state.", "In a wide-gap oxide of Ti, V, Nb, Ta, Mo or W, the gap in r²SCAN is typically 0 to 15% below the measured edge of absorption, by our tests.", "r²SCAN can choose the wrong magnetic order, or give one to a crystal that really has none."], "caution": "The crystal's structure or ground state is in some doubt; see the notes after the results.", "structure": {"cell": {"a": 7.6, "b": 10.618, "c": 7.522}, "sites": [["Gd", "4a", 0.0347, 0, 0], ["Gd", "8c", 0.2325, 0.2685, 0.7593], ["Nb", "4a", 0.5023, 0, 0], ["O", "4b", 0, 0.1288, 0.25], ["O", "4b", 0, 0.5654, 0.25], ["O", "4b", 0, 0.8612, 0.25], ["O", "8c", 0.1763, 0.373, 0.0439], ["O", "8c", 0.2041, 0.3778, 0.4772]], "relaxed_in": "r²SCAN", "starting_structure": "a calculated one from the Materials Project"}, "values": {"has_imaginary_modes": false, "highest_frequency_cm-1": 842, "optical_frequencies_at_gamma_cm-1": [71, 78, 83, 85, 86, 95, 96, 117, 118, 122, 127, 129, 138, 161, 169, 171, 174, 177, 178, 189, 202, 216, 225, 239, 249, 250, 265, 271, 279, 284, 288, 293, 295, 311, 313, 325, 339, 345, 351, 364, 377, 382, 384, 398, 408, 420, 426, 429, 450, 463, 466, 488, 496, 516, 531, 548, 579, 613, 624, 629, 679, 758, 840], "highest_longitudinal_frequency_at_gamma_cm-1": 842, "frequencies_at_zone_boundary_cm-1": {"q = (1, 0, 0) ≡ (0, 1, 0)": [29, 78, 85, 86, 86, 89, 93, 95, 96, 96, 107, 111, 115, 122, 131, 132, 146, 154, 170, 174, 174, 185, 187, 213, 222, 227, 240, 244, 253, 266, 274, 274, 299, 301, 308, 316, 328, 331, 333, 340, 343, 345, 366, 367, 369, 371, 401, 420, 422, 425, 463, 467, 474, 496, 514, 528, 533, 541, 564, 583, 609, 635, 689, 716, 762, 837], "q = (1/2, 1/2, 0)": [44, 52, 66, 66, 70, 80, 82, 98, 107, 110, 110, 112, 116, 119, 129, 143, 153, 153, 172, 173, 185, 187, 200, 202, 221, 236, 239, 244, 266, 268, 276, 282, 282, 300, 301, 304, 319, 321, 332, 337, 341, 351, 365, 377, 384, 403, 405, 410, 413, 428, 430, 467, 477, 486, 504, 533, 533, 553, 566, 575, 612, 627, 669, 722, 760, 839], "q = (1/2, 1/2, 1/2)": [52, 52, 72, 72, 85, 85, 99, 99, 107, 107, 115, 115, 131, 131, 136, 136, 162, 162, 178, 178, 189, 189, 201, 201, 212, 212, 243, 243, 268, 268, 282, 282, 295, 295, 312, 312, 320, 320, 339, 339, 346, 346, 367, 367, 385, 385, 407, 407, 426, 426, 436, 436, 474, 474, 517, 517, 552, 552, 578, 578, 641, 641, 670, 670, 811, 811], "q = (0, 0, 1/2)": [64, 64, 72, 72, 84, 84, 96, 96, 111, 111, 116, 116, 120, 120, 146, 146, 151, 151, 178, 178, 197, 197, 200, 200, 204, 204, 240, 240, 264, 264, 285, 285, 296, 296, 310, 310, 331, 331, 340, 340, 350, 350, 364, 364, 396, 396, 408, 408, 420, 420, 448, 448, 467, 467, 511, 511, 541, 541, 560, 560, 651, 651, 660, 660, 813, 813], "q = (1, 0, 1/2) ≡ (0, 1, 1/2)": [65, 65, 87, 87, 93, 93, 96, 96, 101, 101, 110, 110, 126, 126, 137, 137, 156, 156, 172, 172, 193, 193, 201, 201, 218, 218, 232, 232, 259, 259, 293, 293, 302, 302, 310, 310, 321, 321, 335, 335, 344, 344, 370, 370, 378, 378, 414, 414, 421, 421, 446, 446, 474, 474, 517, 517, 546, 546, 592, 592, 642, 642, 667, 667, 811, 811]}, "dispersion_cm-1": {"(ζ, 0, 0)": {"ζ = 0": [0, 0, 0, 71, 78, 83, 85, 86, 95, 97, 117, 122, 127, 129, 129, 138, 161, 171, 171, 174, 178, 189, 202, 206, 216, 225, 239, 249, 251, 265, 271, 279, 284, 288, 293, 296, 311, 316, 325, 345, 351, 363, 377, 382, 384, 398, 408, 418, 426, 429, 450, 450, 463, 488, 496, 516, 531, 546, 548, 599, 613, 624, 679, 691, 758, 842], "ζ = 1/2*": [34, 49, 60, 67, 77, 80, 91, 100, 104, 109, 115, 119, 121, 124, 135, 139, 142, 147, 152, 183, 188, 197, 200, 203, 218, 233, 248, 250, 262, 263, 279, 280, 282, 294, 294, 310, 320, 331, 332, 334, 345, 355, 365, 371, 382, 403, 403, 405, 414, 428, 435, 467, 471, 494, 499, 527, 537, 556, 560, 590, 607, 630, 688, 696, 761, 840], "ζ = 1": [29, 78, 85, 86, 86, 89, 93, 95, 96, 96, 107, 111, 115, 122, 131, 132, 146, 154, 170, 174, 174, 185, 187, 213, 222, 227, 240, 244, 253, 266, 274, 274, 299, 301, 308, 316, 328, 331, 333, 340, 343, 345, 366, 367, 369, 371, 401, 420, 422, 425, 463, 467, 474, 496, 514, 528, 533, 541, 564, 583, 609, 635, 689, 716, 762, 837]}, "(0, ζ, 0)": {"ζ = 0": [0, 0, 0, 71, 78, 83, 85, 86, 95, 97, 118, 122, 124, 127, 129, 138, 166, 169, 171, 174, 177, 178, 189, 213, 224, 225, 239, 250, 250, 265, 271, 284, 288, 293, 295, 311, 313, 325, 339, 345, 348, 351, 364, 377, 382, 386, 408, 420, 426, 429, 445, 463, 466, 488, 496, 516, 526, 531, 558, 579, 613, 629, 679, 709, 758, 840], "ζ = 1/2*": [33, 53, 65, 77, 83, 89, 92, 93, 102, 108, 109, 114, 118, 125, 132, 136, 142, 146, 155, 168, 177, 200, 205, 210, 218, 230, 242, 244, 248, 265, 272, 283, 298, 298, 308, 311, 328, 331, 332, 342, 347, 348, 357, 361, 374, 383, 414, 416, 417, 437, 456, 457, 465, 501, 514, 516, 521, 533, 561, 585, 610, 632, 684, 712, 761, 839], "ζ = 1": [29, 78, 85, 86, 86, 89, 93, 95, 96, 96, 107, 111, 115, 122, 131, 132, 146, 154, 170, 174, 174, 185, 187, 213, 222, 227, 240, 244, 253, 266, 274, 274, 299, 301, 308, 316, 328, 331, 333, 340, 343, 345, 366, 367, 369, 371, 401, 420, 422, 425, 463, 467, 474, 496, 514, 528, 533, 541, 564, 583, 609, 635, 689, 716, 762, 837]}, "(0, 0, ζ)": {"ζ = 0": [0, 0, 0, 71, 78, 83, 86, 93, 95, 102, 117, 118, 122, 129, 129, 141, 161, 169, 171, 174, 177, 178, 189, 202, 216, 235, 249, 250, 265, 265, 279, 284, 288, 293, 295, 311, 313, 325, 339, 341, 351, 363, 377, 381, 384, 398, 405, 408, 420, 426, 451, 454, 466, 472, 496, 516, 531, 547, 548, 579, 624, 629, 670, 691, 758, 840], "ζ = 1/4*": [36, 40, 65, 72, 82, 85, 89, 93, 100, 108, 116, 117, 123, 128, 141, 147, 150, 160, 168, 175, 178, 186, 195, 202, 213, 235, 235, 246, 262, 276, 278, 281, 291, 300, 303, 315, 315, 327, 335, 344, 346, 363, 367, 375, 393, 396, 402, 411, 420, 422, 448, 453, 467, 468, 502, 519, 531, 548, 551, 571, 636, 637, 665, 681, 778, 835], "ζ = 1/2": [64, 64, 72, 72, 84, 84, 96, 96, 111, 111, 116, 116, 120, 120, 146, 146, 151, 151, 178, 178, 197, 197, 200, 200, 204, 204, 240, 240, 264, 264, 285, 285, 296, 296, 310, 310, 331, 331, 340, 340, 350, 350, 364, 364, 396, 396, 408, 408, 420, 420, 448, 448, 467, 467, 511, 511, 541, 541, 560, 560, 651, 651, 660, 660, 813, 813]}}, "density_of_states": {"bin_width_cm-1": 50, "percent_of_modes": [1, 11, 13, 10, 8, 9, 11, 7, 8, 4, 5, 4, 3, 3, 1, 1, 2]}, "mean_frequency_cm-1": 315, "mean_frequency_by_element_cm-1": {"Gd": 132, "Nb": 246, "O": 402}, "debye_temperature_of_the_mean_frequency_K": 603, "widest_gap_cm-1": 36, "branch_groups": [{"branches": 60, "range_cm-1": [0, 599], "kinetic_energy_percent": {"O": 60, "Gd": 30}}, {"branches": 4, "range_cm-1": [607, 722], "kinetic_energy_percent": {"O": 94}}, {"branches": 2, "range_cm-1": [758, 842], "kinetic_energy_percent": {"O": 98}}], "zero_point_energy_meV_per_atom": 58.5, "vibrational_free_energy_meV_per_atom": {"50 K": 58, "100 K": 56, "200 K": 45, "298 K": 25, "600 K": -72, "1000 K": -257}, "vibrational_entropy_J_per_K_mol_atoms": {"50 K": 1.9, "100 K": 6.4, "200 K": 15.3, "298 K": 22.7, "600 K": 38.1, "1000 K": 50.3}, "isochoric_heat_capacity_J_per_K_mol_atoms": {"50 K": 3.9, "100 K": 9.3, "200 K": 16.6, "298 K": 20.1, "600 K": 23.5, "1000 K": 24.4}, "isochoric_specific_heat_at_298_K_J_per_g_K": 0.326, "mean_on_site_force_constant_N_per_m": {"Gd": 208, "Nb": 443, "O": 180}, "rms_displacement_along_one_axis_at_298_K_Å": {"Gd": 0.071, "Nb": 0.063, "O": 0.092}, "rms_displacement_along_one_axis_at_0_K_Å": {"Gd": 0.032, "Nb": 0.032, "O": 0.058}, "rms_displacement_by_axis_at_298_K_Å": {"Gd": {"a": 0.075, "b": 0.071, "c": 0.067}, "Nb": {"a": 0.067, "b": 0.058, "c": 0.064}, "O": {"a": 0.104, "b": 0.087, "c": 0.082}}}, "ground_state": {"method": "r²SCAN", "program": "dft", "energy_above_hull_meV_per_atom": 0, "magnetic_order": "antiferromagnetic", "kind_of_order_is_decided_in_this_method": false}, "notes_on_the_results": {"notes": ["For the interpolation, each force constant, apart from the dipoles' part, which is summed by Ewald's method, is shared among its pair's periodic images, with weights that fall as the seventh power of their distance, and the shares are then adjusted to meet Born and Huang's conditions of rotational invariance and zero stress. That leaves the modes at the superlattice's own wavevectors as they were calculated.", "The zone's boundary is listed only where a wave doubles the cell. The softest mode there has 61% of its kinetic energy on Gd and 38% on O. O moves furthest.", "The forces are those of its calculated antiferromagnetic order at 0 K.", "The dispersion's lines are in the reciprocal axes of the conventional cell, and run from Γ up to the wave that doubles the primitive cell. A point with * is interpolated, which is least sure for the lowest branches, and can make a real mode imaginary, or an imaginary one real. At ζ = 0 the longitudinal modes have their shift for that direction.", "The remaining notes are on the crystal's structure and ground state.", "The magnetic order is undecided, since the lowest states are too close to rank with confidence.", "The gap depends on the order: in r²SCAN and on the same k-points, another state, with a net moment of 7.0 μB per formula unit, has a gap that is 0.16 eV narrower."]}, "run_times": {"this_property": ["r²SCAN single point, 158 runs (spin-polarised): from 26 s (22 atoms, 4×4×4 k-mesh) to 1.9 min (44 atoms, 32 k-points) on 16 vCPUs (AMD EPYC), summing to 3.1 h.", "PBEsol single point (22 atoms, 36 k-points, spin-polarised): 35 s on 4 vCPUs (AMD EPYC).", "PBEsol single point (22 atoms, 128 k-points, spin-polarised): 32 s on 16 vCPUs (AMD EPYC).", "PBEsol relaxation (22 atoms, 36 k-points, spin-polarised, 6 steps): 24 s on 16 vCPUs (AMD EPYC).", "PBEsol single point with band energies, 2 runs (22 atoms, 128 k-points, spin-polarised): 32 s (bands at 10 k-points) and 52 s (bands at 74 k-points) on 16 vCPUs (AMD EPYC).", "PBEsol DFPT permittivity and Born charges with their ground state (22 atoms, 60 k-points, 160-point k-mesh for the field's response in a reduced basis, spin-polarised): 6.3 min on 16 vCPUs (AMD EPYC).", "phonopy, phonon spectrum and thermal properties from given force constants (22 atoms): 4 s on 4 vCPUs (AMD EPYC).", "phonopy, phonon spectrum and thermal properties from given force constants (22 atoms): 23 s on 1 vCPU (Intel Xeon).", "phonopy, phonon density of states from given force constants (22 atoms): 5 s on 1 vCPU (Intel Xeon).", "phonopy, phonon dispersion from given force constants (22 atoms): 1 s on 1 vCPU (Intel Xeon).", "Together these used 52 vCPU-hours."]}}